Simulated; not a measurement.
{"formula": "Ti4N3S", "space_group": "P6_3/mmc", "property": "band gap", "method": {"name": "HSE06, without phonons or spin–orbit coupling", "program": "dft", "known_error": "In our tests HSE06 closed several narrow gaps, of up to 0.3 eV, and an optical one of 0.75 eV. A zero can also be false where the real crystal has a lower symmetry."}, "notes": ["The calculation keeps the crystal's symmetry, so it could miss a gap that needs orbitals or charges to order, or atoms to pair."], "values": {"band_gap_eV": 0.0}, "structure": {"cell": {"a": 3.076, "c": 20.908}, "sites": [["Ti", "4e", 0, 0, 0.1679], ["Ti", "4f", "1/3", "2/3", 0.0594], ["N", "2a", 0, 0, 0], ["N", "4f", "1/3", "2/3", 0.6143], ["S", "2c", "1/3", "2/3", 0.25]], "relaxed_in": "r²SCAN", "starting_structure": "a calculated one from the Open Quantum Materials Database"}, "ground_state": {"method": "r²SCAN", "program": "dft", "energy_above_hull_meV_per_atom": 51, "band_gap_eV": 0.0, "magnetic_order": "none"}, "run_times": {"this_property": ["HSE06 single point with band energies (16 atoms, 162 k-points, bands at 8 k-points): 61 s on 16 vCPUs (AMD EPYC).", "HSE06 single point (16 atoms, 162 k-points): 24 s on 16 vCPUs (AMD EPYC).", "Together these used 23 vCPU-minutes."]}}